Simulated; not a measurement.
{"material": "Si₀.₅₆₂₅Ge₀.₄₃₇₅/Si₀.₉₆₈₇₅Ge₀.₀₃₁₂₅ on Si₀.₅Ge₀.₅(001)", "family": "junctions of silicon, germanium and tin", "design": {"substrate": "Si0.5Ge0.5", "face": "001", "first": "Si0.5625Ge0.4375", "second": "Si0.96875Ge0.03125"}, "junction": "Si₀.₅₆₂₅Ge₀.₄₃₇₅/Si₀.₉₆₈₇₅Ge₀.₀₃₁₂₅ on Si₀.₅Ge₀.₅(001)", "substrate": "Si0.5Ge0.5", "face": "001", "method": "VASP. Each layer is strained to the substrate's lattice and relaxed in r²SCAN+rVV10. Its band edges are HSE06's, plus the shift that spin–orbit coupling gives the valence edge in r²SCAN. A superlattice of the two, relaxed in r²SCAN, lines them up. An alloy's conduction edge is the centre of its lowest unfolded valley. Its valence edge comes from the centre of its cell's three top levels, split again by the standard three-band formula, with its parents' calculated splitting under this strain and the cell's own strength of spin–orbit coupling.", "check_against_measurements": {"summary": "Against 19 measured junctions on (001), the barrier for holes missed by 0.10 eV on average, which passed narrowly. Most were measured by only one laboratory each, 17 have pure silicon as one side, and only three differ in tin, by up to 10%. The four barriers for electrons all join silicon to alloys with at most 35% germanium, so those in germanium-rich or tin alloys are unchecked, as are junctions of germanium with its tin alloys, the (110) face and the gaps.", "properties": {"barrier for holes": {"bar": "met", "least_change_taken_as_resolved": "0.2 eV"}, "barrier for electrons": {"bar": "missed, with only four measured junctions against the six needed, though those were 0.05 eV off on average", "least_change_taken_as_resolved": "0.2 eV"}}}, "limits": "The atoms are at rest and the interfaces abrupt. Each layer is taken as coherent and uniform, whether or not it could be grown so. This method's gaps are mostly too small, by up to about 0.3 eV in cubic III–V compounds, 0.5 in cubic II–VI ones and 0.9 in ZnO, so it can close a narrow gap that is really open. Against the centre of the top levels in cells of 256 atoms, in r²SCAN without spin–orbit coupling, an alloy's valence edge was mostly within 0.04 eV, but up to 0.12 too low in alloys of very unlike anions, whose highest, partly localised level lay up to 0.18 above it. The small cell also mixes the valleys, so the conduction edge can lie 0.3 eV above the cell's lowest level, and is then uncertain by about 0.1.", "definition": "A barrier is the step in energy that a carrier meets in passing from the first layer into the second, as the mean of the superlattice's two interfaces. For electrons it is the second layer's conduction edge less the first's, and for holes the first layer's valence edge less the second's.", "barriers_eV": {"HSE06": {"electrons": -0.365, "holes": 0.17}, "HSE06 with spin–orbit coupling": {"electrons": -0.365, "holes": 0.211}}, "alignment_as_calculated": "of type II, with electrons in the second layer and holes in the first, whose edges lie 0.59 eV apart", "first_layer": {"material": "Si0.5625Ge0.4375", "cell": "one special quasirandom structure of 32 atoms", "unstrained_a_by_Vegards_law_A": 5.527, "mean_strain_in_plane_percent": 0.25, "strain_along_growth_axis_percent": -0.34, "mean_tensile_stress_in_plane_GPa": 0.5, "mean_bond_lengths_A": {"Ge–Ge": 2.44, "Si–Ge": 2.399, "Si–Si": 2.361}, "band_gap_eV": {"HSE06": 0.999, "HSE06 with spin–orbit coupling": 0.955}, "HSE06_valleys_above_conduction_edge_eV": {"Δ": [0.08, 0.08, 0.0], "X": [0.19, 0.2, 0.14], "L": [0.54, 0.54, 0.55, 0.53], "Γ": [1.64]}, "splitting_of_top_two_valence_bands_from_its_parents_under_this_strain_eV": 0.023, "small_cells_own_highest_level_above_the_valence_edge_eV": -0.005, "structure_before_relaxing": {"cell_A": [[7.836, 0.0, 0.0], [0.0, 7.836, 0.0], [0.0, 0.0, 11.028]], "symbols": ["Si", "Si", "Ge", "Si", "Si", "Si", "Ge", "Si", "Ge", "Si", "Si", "Si", "Ge", "Ge", "Si", "Ge", "Si", "Si", "Si", "Si", "Si", "Ge", "Si", "Ge", "Ge", "Ge", "Si", "Ge", "Ge", "Ge", "Si", "Ge"], "positions_A": [[0.0, 0.0, 0.689], [1.959, 0.0, 2.068], [1.959, 1.959, 3.446], [0.0, 1.959, 4.825], [0.0, 0.0, 6.203], [1.959, 0.0, 7.582], [1.959, 1.959, 8.96], [0.0, 1.959, 10.339], [0.0, 3.918, 0.689], [1.959, 3.918, 2.068], [1.959, 5.877, 3.446], [0.0, 5.877, 4.825], [0.0, 3.918, 6.203], [1.959, 3.918, 7.582], [1.959, 5.877, 8.96], [0.0, 5.877, 10.339], [3.918, 0.0, 0.689], [5.877, 0.0, 2.068], [5.877, 1.959, 3.446], [3.918, 1.959, 4.825], [3.918, 0.0, 6.203], [5.877, 0.0, 7.582], [5.877, 1.959, 8.96], [3.918, 1.959, 10.339], [3.918, 3.918, 0.689], [5.877, 3.918, 2.068], [5.877, 5.877, 3.446], [3.918, 5.877, 4.825], [3.918, 3.918, 6.203], [5.877, 3.918, 7.582], [5.877, 5.877, 8.96], [3.918, 5.877, 10.339]]}, "structure_after_relaxing": {"cell_A": [[7.836, 0.0, 0.0], [0.0, 7.836, 0.0], [0.0, 0.0, 11.016]], "symbols": ["Si", "Si", "Ge", "Si", "Si", "Si", "Ge", "Si", "Ge", "Si", "Si", "Si", "Ge", "Ge", "Si", "Ge", "Si", "Si", "Si", "Si", "Si", "Ge", "Si", "Ge", "Ge", "Ge", "Si", "Ge", "Ge", "Ge", "Si", "Ge"], "positions_A": [[-0.007, 0.02, 0.712], [1.951, -0.017, 2.043], [1.959, 1.943, 3.442], [-0.016, 1.922, 4.815], [0.021, -0.006, 6.171], [1.952, -0.016, 7.53], [1.929, 1.914, 8.951], [-0.018, 1.922, 10.345], [0.021, 3.896, 0.687], [1.95, 3.935, 2.095], [1.93, 5.893, 3.414], [0.003, 5.915, 4.788], [-0.008, 3.926, 6.142], [1.95, 3.937, 7.584], [1.958, 5.922, 8.923], [0.003, 5.916, 10.314], [3.924, -0.008, 0.739], [5.884, 0.002, 2.07], [5.878, 1.913, 3.471], [3.935, 1.921, 4.817], [3.898, 0.02, 6.198], [5.885, 0.004, 7.557], [5.906, 1.942, 8.978], [3.937, 1.922, 10.346], [3.897, 3.927, 0.715], [5.886, 3.914, 2.128], [5.905, 5.921, 3.443], [3.914, 5.915, 4.788], [3.926, 3.895, 6.172], [5.886, 3.914, 7.614], [5.878, 5.893, 8.95], [3.915, 5.917, 10.315]]}}, "second_layer": {"material": "Si0.96875Ge0.03125", "cell": "one special quasirandom structure of 32 atoms", "unstrained_a_by_Vegards_law_A": 5.439, "mean_strain_in_plane_percent": 1.88, "strain_along_growth_axis_percent": -1.49, "mean_tensile_stress_in_plane_GPa": 3.3, "mean_bond_lengths_A": {"Si–Ge": 2.405, "Si–Si": 2.371}, "band_gap_eV": {"HSE06": 0.804, "HSE06 with spin–orbit coupling": 0.801}, "HSE06_valleys_above_conduction_edge_eV": {"Δ": [0.31, 0.31, 0.0], "X": [0.43, 0.43, 0.16], "L": [1.09, 1.09, 1.09, 1.09], "Γ": [2.25]}, "splitting_of_top_two_valence_bands_from_its_parents_under_this_strain_eV": 0.22, "small_cells_own_highest_level_above_the_valence_edge_eV": 0.002, "structure_before_relaxing": {"cell_A": [[7.836, 0.0, 0.0], [0.0, 7.836, 0.0], [0.0, 0.0, 10.69]], "symbols": ["Si", "Si", "Si", "Si", "Si", "Si", "Si", "Si", "Si", "Si", "Si", "Si", "Si", "Si", "Si", "Si", "Si", "Si", "Si", "Si", "Si", "Si", "Si", "Si", "Si", "Si", "Si", "Si", "Si", "Ge", "Si", "Si"], "positions_A": [[0.0, 0.0, 0.668], [1.959, 0.0, 2.004], [1.959, 1.959, 3.341], [0.0, 1.959, 4.677], [0.0, 0.0, 6.013], [1.959, 0.0, 7.349], [1.959, 1.959, 8.685], [0.0, 1.959, 10.022], [0.0, 3.918, 0.668], [1.959, 3.918, 2.004], [1.959, 5.877, 3.341], [0.0, 5.877, 4.677], [0.0, 3.918, 6.013], [1.959, 3.918, 7.349], [1.959, 5.877, 8.685], [0.0, 5.877, 10.022], [3.918, 0.0, 0.668], [5.877, 0.0, 2.004], [5.877, 1.959, 3.341], [3.918, 1.959, 4.677], [3.918, 0.0, 6.013], [5.877, 0.0, 7.349], [5.877, 1.959, 8.685], [3.918, 1.959, 10.022], [3.918, 3.918, 0.668], [5.877, 3.918, 2.004], [5.877, 5.877, 3.341], [3.918, 5.877, 4.677], [3.918, 3.918, 6.013], [5.877, 3.918, 7.349], [5.877, 5.877, 8.685], [3.918, 5.877, 10.022]]}, "structure_after_relaxing": {"cell_A": [[7.836, 0.0, 0.0], [0.0, 7.836, 0.0], [0.0, 0.0, 10.716]], "symbols": ["Si", "Si", "Si", "Si", "Si", "Si", "Si", "Si", "Si", "Si", "Si", "Si", "Si", "Si", "Si", "Si", "Si", "Si", "Si", "Si", "Si", "Si", "Si", "Si", "Si", "Si", "Si", "Si", "Si", "Ge", "Si", "Si"], "positions_A": [[0.003, 0.0, 0.675], [1.959, 0.0, 2.009], [1.959, 1.956, 3.343], [0.004, 1.956, 4.683], [0.001, 0.0, 6.028], [1.959, 0.0, 7.367], [1.959, 1.958, 8.706], [0.003, 1.955, 10.052], [-0.0, 3.918, 0.669], [1.959, 3.918, 2.008], [1.959, 5.881, 3.343], [0.004, 5.88, 4.683], [0.024, 3.918, 6.008], [1.959, 3.918, 7.367], [1.959, 5.878, 8.706], [0.003, 5.881, 10.052], [3.915, 0.0, 0.675], [5.877, 0.0, 2.01], [5.877, 1.959, 3.349], [3.914, 1.956, 4.683], [3.917, -0.0, 6.028], [5.877, 0.0, 7.368], [5.877, 1.935, 8.727], [3.915, 1.955, 10.052], [3.918, 3.918, 0.669], [5.877, 3.918, 2.009], [5.877, 5.877, 3.349], [3.914, 5.88, 4.683], [3.894, 3.918, 6.008], [5.877, 3.918, 7.367], [5.877, 5.902, 8.727], [3.915, 5.881, 10.052]]}}, "superlattice_before_relaxing": {"cell_A": [[7.836, 0.0, 0.0], [0.0, 7.836, 0.0], [0.0, 0.0, 32.599]], "symbols": ["Si", "Si", "Ge", "Si", "Si", "Si", "Ge", "Si", "Ge", "Si", "Si", "Si", "Ge", "Ge", "Si", "Ge", "Si", "Si", "Si", "Si", "Si", "Ge", "Si", "Ge", "Ge", "Ge", "Si", "Ge", "Ge", "Ge", "Si", "Ge", "Si", "Si", "Ge", "Si", "Ge", "Si", "Si", "Si", "Si", "Si", "Si", "Si", "Ge", "Ge", "Si", "Ge", "Si", "Si", "Si", "Si", "Si", "Si", "Si", "Si", "Si", "Si", "Si", "Si", "Si", "Si", "Si", "Si", "Si", "Si", "Si", "Si", "Si", "Si", "Si", "Si", "Si", "Si", "Si", "Si", "Si", "Ge", "Si", "Si", "Si", "Si", "Si", "Si", "Si", "Si", "Si", "Si", "Si", "Si", "Si", "Si", "Si", "Si", "Si", "Si"], "positions_A": [[7.829, 0.02, 0.712], [1.951, 7.819, 2.043], [1.959, 1.943, 3.442], [7.82, 1.922, 4.815], [0.021, 7.83, 6.171], [1.952, 7.82, 7.53], [1.929, 1.914, 8.951], [7.818, 1.922, 10.345], [0.021, 3.896, 0.687], [1.95, 3.935, 2.095], [1.93, 5.893, 3.414], [0.003, 5.915, 4.788], [7.828, 3.926, 6.142], [1.95, 3.937, 7.584], [1.958, 5.922, 8.923], [0.003, 5.916, 10.314], [3.924, 7.828, 0.739], [5.884, 0.002, 2.07], [5.878, 1.913, 3.471], [3.935, 1.921, 4.817], [3.898, 0.02, 6.198], [5.885, 0.004, 7.557], [5.906, 1.942, 8.978], [3.937, 1.922, 10.346], [3.897, 3.927, 0.715], [5.886, 3.914, 2.128], [5.905, 5.921, 3.443], [3.914, 5.915, 4.788], [3.926, 3.895, 6.172], [5.886, 3.914, 7.614], [5.878, 5.893, 8.95], [3.915, 5.917, 10.315], [7.829, 0.02, 11.729], [1.951, 7.819, 13.059], [1.959, 1.943, 14.458], [7.82, 1.922, 15.832], [0.021, 3.896, 11.703], [1.95, 3.935, 13.111], [1.93, 5.893, 14.431], [0.003, 5.915, 15.804], [3.924, 7.828, 11.755], [5.884, 0.002, 13.087], [5.878, 1.913, 14.487], [3.935, 1.921, 15.833], [3.897, 3.927, 11.732], [5.886, 3.914, 13.145], [5.905, 5.921, 14.46], [3.914, 5.915, 15.804], [0.003, 0.0, 17.2], [1.959, 0.0, 18.534], [1.959, 1.956, 19.868], [0.004, 1.956, 21.208], [0.001, 0.0, 22.553], [1.959, 0.0, 23.892], [1.959, 1.958, 25.231], [0.003, 1.955, 26.576], [7.836, 3.918, 17.194], [1.959, 3.918, 18.533], [1.959, 5.881, 19.868], [0.004, 5.88, 21.208], [0.024, 3.918, 22.532], [1.959, 3.918, 23.891], [1.959, 5.878, 25.231], [0.003, 5.881, 26.576], [3.915, 0.0, 17.2], [5.877, 0.0, 18.534], [5.877, 1.959, 19.874], [3.914, 1.956, 21.208], [3.917, 0.0, 22.553], [5.877, 0.0, 23.893], [5.877, 1.935, 25.251], [3.915, 1.955, 26.576], [3.918, 3.918, 17.194], [5.877, 3.918, 18.534], [5.877, 5.877, 19.874], [3.914, 5.88, 21.208], [3.894, 3.918, 22.532], [5.877, 3.918, 23.892], [5.877, 5.902, 25.251], [3.915, 5.881, 26.576], [0.003, 0.0, 27.916], [1.959, 0.0, 29.25], [1.959, 1.956, 30.584], [0.004, 1.956, 31.924], [7.836, 3.918, 27.91], [1.959, 3.918, 29.249], [1.959, 5.881, 30.584], [0.004, 5.88, 31.924], [3.915, 0.0, 27.916], [5.877, 0.0, 29.251], [5.877, 1.959, 30.59], [3.914, 1.956, 31.924], [3.918, 3.918, 27.91], [5.877, 3.918, 29.25], [5.877, 5.877, 30.59], [3.914, 5.88, 31.924]]}, "superlattice_after_relaxing": {"cell_A": [[7.836, 0.0, 0.0], [0.0, 7.836, 0.0], [0.0, 0.0, 32.599]], "symbols": ["Si", "Si", "Ge", "Si", "Si", "Si", "Ge", "Si", "Ge", "Si", "Si", "Si", "Ge", "Ge", "Si", "Ge", "Si", "Si", "Si", "Si", "Si", "Ge", "Si", "Ge", "Ge", "Ge", "Si", "Ge", "Ge", "Ge", "Si", "Ge", "Si", "Si", "Ge", "Si", "Ge", "Si", "Si", "Si", "Si", "Si", "Si", "Si", "Ge", "Ge", "Si", "Ge", "Si", "Si", "Si", "Si", "Si", "Si", "Si", "Si", "Si", "Si", "Si", "Si", "Si", "Si", "Si", "Si", "Si", "Si", "Si", "Si", "Si", "Si", "Si", "Si", "Si", "Si", "Si", "Si", "Si", "Ge", "Si", "Si", "Si", "Si", "Si", "Si", "Si", "Si", "Si", "Si", "Si", "Si", "Si", "Si", "Si", "Si", "Si", "Si"], "positions_A": [[7.833, 0.001, 0.694], [1.955, 7.814, 2.03], [1.959, 1.941, 3.43], [7.821, 1.92, 4.807], [0.021, 7.828, 6.165], [1.952, 7.818, 7.526], [1.928, 1.91, 8.953], [7.818, 1.918, 10.352], [0.02, 3.915, 0.69], [1.955, 3.938, 2.091], [1.935, 5.894, 3.41], [0.002, 5.917, 4.776], [7.827, 3.925, 6.136], [1.951, 3.936, 7.583], [1.958, 5.924, 8.924], [0.004, 5.919, 10.32], [3.921, 7.832, 0.702], [5.881, 0.004, 2.051], [5.878, 1.908, 3.463], [3.935, 1.918, 4.809], [3.898, 0.021, 6.195], [5.886, 0.003, 7.556], [5.907, 1.939, 8.982], [3.937, 1.918, 10.353], [3.899, 3.922, 0.699], [5.882, 3.911, 2.126], [5.901, 5.924, 3.431], [3.917, 5.916, 4.785], [3.928, 3.893, 6.168], [5.887, 3.913, 7.615], [5.878, 5.895, 8.953], [3.914, 5.921, 10.321], [7.829, 0.02, 11.745], [1.95, 7.82, 13.081], [1.958, 1.952, 14.475], [7.814, 1.951, 15.847], [0.023, 3.896, 11.703], [1.948, 3.935, 13.116], [1.927, 5.885, 14.444], [0.004, 5.886, 15.827], [3.924, 7.828, 11.773], [5.885, 0.001, 13.111], [5.878, 1.928, 14.494], [3.94, 1.952, 15.848], [3.893, 3.928, 11.734], [5.886, 3.917, 13.139], [5.907, 5.908, 14.474], [3.913, 5.886, 15.817], [-0.001, -0.002, 17.183], [1.955, 0.005, 18.521], [1.954, 1.957, 19.861], [0.004, 1.957, 21.206], [0.001, -0.001, 22.55], [1.959, 0.0, 23.891], [1.959, 1.96, 25.231], [0.004, 1.957, 26.579], [7.832, 3.921, 17.169], [1.955, 3.914, 18.515], [1.959, 5.88, 19.852], [0.006, 5.88, 21.2], [0.025, 3.92, 22.53], [1.959, 3.919, 23.889], [1.959, 5.877, 25.232], [0.004, 5.879, 26.58], [3.918, 0.02, 17.201], [5.88, -0.002, 18.531], [5.881, 1.961, 19.867], [3.914, 1.957, 21.198], [3.916, 0.001, 22.547], [5.877, -0.0, 23.891], [5.877, 1.936, 25.252], [3.914, 1.957, 26.578], [3.922, 3.9, 17.187], [5.88, 3.921, 18.524], [5.877, 5.876, 19.869], [3.912, 5.88, 21.2], [3.893, 3.918, 22.527], [5.877, 3.919, 23.889], [5.877, 5.901, 25.253], [3.914, 5.879, 26.579], [0.005, 0.001, 27.917], [1.96, -0.0, 29.253], [1.961, 1.949, 30.596], [0.003, 1.932, 31.929], [7.837, 3.918, 27.921], [1.96, 3.919, 29.265], [1.959, 5.887, 30.599], [-0.003, 5.903, 31.931], [3.914, 0.0, 27.915], [5.876, 0.002, 29.249], [5.875, 1.952, 30.6], [3.915, 1.933, 31.94], [3.918, 3.918, 27.919], [5.876, 3.916, 29.262], [5.877, 5.884, 30.592], [3.922, 5.903, 31.932]]}, "run_times": ["r²SCAN+rVV10 relaxation of a strained layer in VASP, 2 runs (32 atoms): 972 to 1,330 s each on 16 vCPUs (AMD EPYC, Intel Xeon).", "r²SCAN and HSE06 levels of a strained layer in VASP, 2 runs (32 atoms): 629 to 1,270 s each on 16 vCPUs (AMD EPYC, Intel Xeon).", "r²SCAN levels of a strained layer, without and with spin–orbit coupling, in VASP, 2 runs (32 atoms): 221 to 476 s each on 16 vCPUs (Intel Xeon).", "r²SCAN relaxation of the superlattice in VASP (96 atoms): 401 s on 60 vCPUs (Intel Xeon)."]}